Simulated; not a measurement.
{"formula": "SmCo2Ge2", "space_group": "I4/mmm", "property": "plasma frequency and Fermi velocity", "method": {"name": "r²SCAN", "program": "Our DFT code and BoltzTraP2 26.3.1", "known_error": "In our tests on 28 metals, its plasma frequencies missed the measured ones by 13% in the median and were mostly too high, most of all in the magnets Fe and FeSn, at 1.7 and 2.6 times the measured."}, "notes": ["BoltzTraP2 interpolated the bands from 558 irreducible k-points. The sums over the Fermi surface are at 300 K, without spin–orbit coupling, averaged over magnetic domains. The plasma frequency is Drude's, unscreened. All electrons are taken to have one mean free path λ, which isn't calculated. Correlations that make electrons heavier are left out.", "These are the figures of the magnetic order that is given, and can change much with that order.", "The remaining notes are on the crystal's structure and ground state.", "Sm is calculated as trivalent, with its 4f electrons held in the core, so their moment and levels are left out. Its PAW file is pslibrary's, regenerated with an added f projector that was set by agreement with VASP.", "r²SCAN can give a metal moments that are too large, or that the real one lacks, and can choose the wrong order."], "caution": "The crystal's structure or ground state is in some doubt; see the notes after the results.", "values": {"plasma_frequency_eV": 3.41, "rms_fermi_velocity_1e5_m_per_s": 3.7, "resistivity_times_mean_free_path_1e-16_ohm_m2": 16.6, "lowest_plasma_frequency_eV": 3.09, "highest_plasma_frequency_eV": 3.98, "resistivity_times_mean_free_path_along_best_axis_1e-16_ohm_m2": 12.9, "resistivity_times_mean_free_path_along_worst_axis_1e-16_ohm_m2": 19.4}, "structure": {"cell": {"a": 4.052, "c": 9.904}, "sites": [["Sm", "2a", 0, 0, 0], ["Co", "4d", 0, 0.5, 0.25], ["Ge", "4e", 0, 0, 0.3674]], "relaxed_in": "r²SCAN", "starting_structure": "a calculated one from the Materials Project"}, "ground_state": {"method": "r²SCAN", "program": "our DFT code", "energy_above_hull_meV_per_atom": 0, "magnetic_order_without_4f_moments": "antiferromagnetic"}, "notes_on_the_results": {"notes": ["The plasma frequency is 3.09 eV in the ab plane and 3.98 along c, with a root mean square of 3.41. On their own k-mesh, these sums have 0.53 states per eV and atom at the Fermi level.", "The resistivity times λ is 19.4 × 10⁻¹⁶ Ω m² in the ab plane and 12.9 along c, with a harmonic mean of 16.6.", "The remaining notes are on the crystal's structure and ground state.", "In its magnetic order, a distortion strains the crystal by up to 1.1%, which is averaged out in the structure that is given."]}, "run_times": {"this_property": ["Our DFT code, r²SCAN single point with band energies, 5 runs (10 atoms, 800 k-points, spin-polarised): from 32 s (bands at 84 k-points) to 61 s (bands at 558 k-points) on 16 vCPUs, summing to 3.5 min.", "BoltzTraP2, band interpolation and Boltzmann transport, 3 runs (10 atoms): from 5 s (10 bands, 84 irreducible k-points) to 6 s (12 bands, 558 irreducible k-points) on 4 vCPUs (Intel Xeon), summing to 16 s.", "Together these used 57 vCPU-minutes."]}}